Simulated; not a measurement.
{"material": "amorphous AlLuO₃ on SiGe", "family": "amorphous insulators on silicon, germanium and other cubic channels", "design": {"channel": "SiGe", "host": "Lu", "guest": "Al", "share": 0.5, "nitrogen": 0}, "what": "one cell of amorphous AlLuO₃", "formula": "Al22Lu22O66", "method": "Quenched from the melt with the learned potential PET-MAD, which also gave the vibrations, and relaxed with its cell in r²SCAN (our DFT code). The gap with vibrations is from one snapshot, so its difference from the gap at rest is noisy. A gap is at Γ. It passes over one filled level for every 20 anions, and up to as many empty ones that are spread over fewer than ten atoms. The optical permittivity is from r²SCAN in VASP.", "check_against_measurements": {"summary": "This method failed its check, against internal photoemission from one group on 12 channels and photoemission from seven groups on silicon. Between channels, a change in the insulator's conduction edge over the channel's valence edge was 0.68 eV off (root mean square), where 0.5 was allowed and predicting no change gives 0.70. A change of insulator was 0.69 eV off for electrons, against 0.64, and 0.87 for holes, against 0.92. Without silica, both were about twice as far off as predicting no change. Against internal photoemission, the conduction edges of insulators other than silica lay 0.5 eV too low on silicon, on average, and 0.5 eV too high on germanium. Barriers for holes were 0.7 eV too high on average, and Al₂O₃'s and HfO₂'s on silicon 0.9 to 2.3 eV too high. Nine of the alloy channels weren't compared, SiGe among them. The channel's gap, which the barrier for electrons subtracts, is unchecked, as are the density, the permittivity and the bonds.", "properties": {}}, "caveats": ["By our own rule, a cell is partly crystallised if its cations' strongest Bragg peak is over half a perfect crystal's. Glassy ones have 0.15 to 0.4 of it, and some lie between.", "The hybrid's gaps of these glasses can miss those of real films by about 2 eV either way. Silica's is 9.9 eV against a measured 8.9 (Afanas'ev and Stesmans, 2000)."], "quench_ps": 13.8, "partly_crystallised": false, "density_g_cm3": 6.673, "optical_permittivity_zz": 3.278, "gap_ev": {"r2scan": 4.211, "hse06": 5.375, "dielectric_dependent_pbe0": 6.649, "dielectric_dependent_pbe0_with_vibrations": 6.484}, "cations": {"Al": {"anions_around": 4.364, "median_bond_angstrom": 1.788}, "Lu": {"anions_around": 6.545, "median_bond_angstrom": 2.267}}, "largest_force_left_ev_angstrom": 0.044, "structure_from_learned_potential": {"lattice_angstrom": [[11.107, 0.0, 0.0], [0.0, 11.107, 0.0], [0.0, 0.0, 11.107]], "sites_fractional": [["O", 0.8054, 0.7886, 0.0482], ["Lu", 0.8949, 0.7283, 0.8889], ["O", 0.8926, 0.0852, 0.4507], ["O", 0.6461, 0.181, 0.2437], ["O", 0.0326, 0.6543, 0.9929], ["Lu", 0.4981, 0.2549, 0.3486], ["Lu", 0.4723, 0.9119, 0.5059], ["Lu", 0.7359, 0.0229, 0.3356], ["Al", 0.575, 0.133, 0.607], ["O", 0.2639, 0.2518, 0.6863], ["Al", 0.3797, 0.5302, 0.4009], ["O", 0.1989, 0.2714, 0.1626], ["O", 0.6192, 0.3926, 0.4046], ["O", 0.0932, 0.4382, 0.6802], ["O", 0.3133, 0.5306, 0.8027], ["O", 0.7562, 0.6681, 0.4293], ["Al", 0.1739, 0.4858, 0.5475], ["O", 0.9975, 0.3943, 0.913], ["Lu", 0.2776, 0.0188, 0.3071], ["O", 0.4088, 0.8819, 0.3316], ["Al", 0.824, 0.8096, 0.4568], ["Al", 0.6224, 0.6462, 0.5095], ["Al", 0.0371, 0.9859, 0.8574], ["O", 0.9973, 0.6262, 0.2481], ["O", 0.0914, 0.0242, 0.7082], ["O", 0.4132, 0.1301, 0.1884], ["O", 0.1072, 0.1326, 0.3367], ["Al", 0.5968, 0.2798, 0.9223], ["O", 0.5577, 0.0828, 0.4487], ["O", 0.5391, 0.9999, 0.6853], ["Lu", 0.276, 0.9382, 0.7364], ["Al", 0.105, 0.6391, 0.1316], ["O", 0.6027, 0.5467, 0.6355], ["O", 0.3639, 0.4063, 0.3051], ["O", 0.6271, 0.6464, 0.1905], ["Lu", 0.5968, 0.5499, 0.0233], ["O", 0.8073, 0.4307, 0.7331], ["Al", 0.558, 0.0861, 0.1466], ["O", 0.3784, 0.7978, 0.806], ["O", 0.9728, 0.3079, 0.1472], ["Al", 0.2412, 0.8695, 0.0384], ["O", 0.3669, 0.0547, 0.8696], ["O", 0.5821, 0.4321, 0.848], ["O", 0.2149, 0.7515, 0.1378], ["Lu", 0.0311, 0.1189, 0.1541], ["Al", 0.9343, 0.4115, 0.6323], ["Al", 0.1889, 0.2781, 0.3299], ["Al", 0.0048, 0.6799, 0.6054], ["O", 0.2062, 0.0056, 0.1233], ["O", 0.7201, 0.1859, 0.61], ["O", 0.6043, 0.9136, 0.8856], ["Lu", 0.4206, 0.734, 0.2045], ["O", 0.3216, 0.0333, 0.5667], ["Al", 0.2306, 0.7511, 0.448], ["Lu", 0.7762, 0.2977, 0.1616], ["O", 0.1355, 0.6418, 0.5203], ["O", 0.9302, 0.5515, 0.551], ["O", 0.319, 0.7903, 0.5766], ["Lu", 0.3537, 0.422, 0.114], ["O", 0.2991, 0.6524, 0.3432], ["O", 0.75, 0.3108, 0.9717], ["O", 0.8874, 0.9301, 0.8604], ["O", 0.7726, 0.7007, 0.733], ["Lu", 0.4118, 0.6531, 0.6897], ["Al", 0.6306, 0.5049, 0.284], ["O", 0.4055, 0.8503, 0.0416], ["O", 0.1617, 0.8866, 0.4018], ["O", 0.7173, 0.9102, 0.514], ["O", 0.9526, 0.8197, 0.5489], ["O", 0.3328, 0.5011, 0.5491], ["Lu", 0.1001, 0.2415, 0.7852], ["O", 0.1589, 0.8925, 0.9031], ["Al", 0.0937, 0.3591, 0.0516], ["Lu", 0.6634, 0.372, 0.5847], ["O", 0.5663, 0.6695, 0.8626], ["O", 0.482, 0.2625, 0.573], ["Lu", 0.7557, 0.9656, 0.0241], ["O", 0.7787, 0.5574, 0.9254], ["O", 0.3097, 0.2064, 0.4073], ["O", 0.1684, 0.4963, 0.0869], ["Lu", 0.1305, 0.5473, 0.8598], ["Lu", 0.3856, 0.3564, 0.8002], ["O", 0.6309, 0.9514, 0.1768], ["O", 0.5555, 0.2032, 0.7861], ["Al", 0.6817, 0.5725, 0.7824], ["O", 0.5589, 0.7623, 0.5956], ["Lu", 0.9438, 0.4865, 0.3688], ["O", 0.1216, 0.3972, 0.418], ["O", 0.8506, 0.3511, 0.4952], ["O", 0.5961, 0.12, 0.9939], ["O", 0.2153, 0.3191, 0.9313], ["O", 0.0376, 0.6788, 0.7568], ["Al", 0.3354, 0.1905, 0.5627], ["Al", 0.8613, 0.2004, 0.5477], ["Lu", 0.0492, 0.9931, 0.5088], ["Al", 0.4893, 0.8013, 0.9147], ["O", 0.5777, 0.4075, 0.1613], ["Al", 0.5258, 0.0556, 0.847], ["O", 0.8465, 0.0863, 0.1527], ["Lu", 0.8147, 0.7008, 0.2108], ["O", 0.4409, 0.3006, 0.9814], ["O", 0.0625, 0.1208, 0.9447], ["O", 0.7904, 0.4782, 0.2503], ["Lu", 0.2994, 0.1541, 0.022], ["Al", 0.8404, 0.4145, 0.891], ["O", 0.4186, 0.5893, 0.0725], ["O", 0.8457, 0.8613, 0.3109], ["Lu", 0.6916, 0.8668, 0.7016], ["O", 0.9591, 0.2464, 0.661], ["O", 0.5252, 0.5975, 0.3911]]}, "structure_after_r2scan": {"lattice_angstrom": [[11.171, -0.022, 0.044], [-0.022, 11.369, -0.197], [0.044, -0.197, 10.778]], "sites_fractional": [["O", 0.8088, 0.7932, 0.0488], ["Lu", 0.9006, 0.7299, 0.8882], ["O", 0.8883, 0.0822, 0.4502], ["O", 0.6453, 0.1815, 0.2449], ["O", 0.0298, 0.6502, 0.9964], ["Lu", 0.4982, 0.2583, 0.3514], ["Lu", 0.4839, 0.9117, 0.5089], ["Lu", 0.7322, 0.0231, 0.3371], ["Al", 0.578, 0.1383, 0.6153], ["O", 0.2621, 0.2502, 0.6907], ["Al", 0.3816, 0.532, 0.4001], ["O", 0.1923, 0.2676, 0.1683], ["O", 0.6211, 0.3954, 0.403], ["O", 0.093, 0.4401, 0.678], ["O", 0.3114, 0.5327, 0.8072], ["O", 0.7546, 0.6732, 0.4261], ["Al", 0.1724, 0.4934, 0.5452], ["O", 0.9916, 0.3932, 0.9187], ["Lu", 0.2829, 0.0165, 0.3118], ["O", 0.4096, 0.8806, 0.3327], ["Al", 0.8216, 0.8114, 0.4514], ["Al", 0.6247, 0.6485, 0.5109], ["Al", 0.0369, 0.9865, 0.8564], ["O", 0.9945, 0.6288, 0.2544], ["O", 0.092, 0.0245, 0.7049], ["O", 0.4119, 0.1286, 0.1866], ["O", 0.108, 0.1275, 0.3474], ["Al", 0.5922, 0.2786, 0.9199], ["O", 0.56, 0.0846, 0.451], ["O", 0.5558, 0.0003, 0.6868], ["Lu", 0.2756, 0.9318, 0.7331], ["Al", 0.1044, 0.6408, 0.1376], ["O", 0.6065, 0.5506, 0.6355], ["O", 0.37, 0.4044, 0.3068], ["O", 0.6255, 0.6436, 0.1863], ["Lu", 0.5885, 0.5421, 0.0185], ["O", 0.8124, 0.4367, 0.7263], ["Al", 0.5569, 0.0871, 0.1453], ["O", 0.3772, 0.7986, 0.8096], ["O", 0.9692, 0.3137, 0.1659], ["Al", 0.2401, 0.8681, 0.0391], ["O", 0.3693, 0.0459, 0.8721], ["O", 0.5773, 0.4247, 0.8399], ["O", 0.2125, 0.7522, 0.1369], ["Lu", 0.0301, 0.1212, 0.1602], ["Al", 0.9385, 0.4123, 0.6214], ["Al", 0.1873, 0.2699, 0.3382], ["Al", 0.0008, 0.6785, 0.5963], ["O", 0.2053, 0.0043, 0.1255], ["O", 0.7217, 0.1947, 0.6115], ["O", 0.6048, 0.9122, 0.8888], ["Lu", 0.4218, 0.7312, 0.2036], ["O", 0.3363, 0.0342, 0.5725], ["Al", 0.2341, 0.7529, 0.4484], ["Lu", 0.7689, 0.2982, 0.16], ["O", 0.1386, 0.6466, 0.5191], ["O", 0.9378, 0.5461, 0.5366], ["O", 0.3246, 0.7927, 0.5778], ["Lu", 0.3429, 0.4198, 0.1141], ["O", 0.3029, 0.651, 0.3415], ["O", 0.7468, 0.3135, 0.964], ["O", 0.8877, 0.9295, 0.8542], ["O", 0.776, 0.7044, 0.7323], ["Lu", 0.4124, 0.653, 0.6919], ["Al", 0.6304, 0.5043, 0.2819], ["O", 0.4039, 0.8474, 0.0466], ["O", 0.1662, 0.8859, 0.4067], ["O", 0.7137, 0.9102, 0.5102], ["O", 0.9475, 0.8184, 0.5489], ["O", 0.3307, 0.5086, 0.5514], ["Lu", 0.0968, 0.2407, 0.7872], ["O", 0.1539, 0.8915, 0.9018], ["Al", 0.0869, 0.3611, 0.0593], ["Lu", 0.6645, 0.3754, 0.5877], ["O", 0.5635, 0.6688, 0.8646], ["O", 0.4827, 0.2659, 0.5752], ["Lu", 0.758, 0.9631, 0.0254], ["O", 0.7752, 0.5598, 0.925], ["O", 0.3111, 0.2041, 0.4101], ["O", 0.1602, 0.4952, 0.103], ["Lu", 0.1265, 0.544, 0.8572], ["Lu", 0.3836, 0.3625, 0.7981], ["O", 0.6283, 0.956, 0.1743], ["O", 0.5494, 0.1967, 0.783], ["Al", 0.686, 0.5836, 0.7803], ["O", 0.5628, 0.7633, 0.6021], ["Lu", 0.9504, 0.4719, 0.3472], ["O", 0.1261, 0.3958, 0.4172], ["O", 0.8539, 0.3468, 0.4835], ["O", 0.5988, 0.1231, 0.9913], ["O", 0.2093, 0.3231, 0.9382], ["O", 0.0368, 0.6737, 0.7521], ["Al", 0.3399, 0.1871, 0.5677], ["Al", 0.8611, 0.2041, 0.5432], ["Lu", 0.043, 0.9906, 0.5064], ["Al", 0.4912, 0.8034, 0.9161], ["O", 0.5815, 0.4041, 0.1554], ["Al", 0.527, 0.0527, 0.8484], ["O", 0.8475, 0.0888, 0.1515], ["Lu", 0.8145, 0.6949, 0.207], ["O", 0.4352, 0.2975, 0.9798], ["O", 0.0644, 0.1204, 0.9475], ["O", 0.7886, 0.481, 0.2428], ["Lu", 0.2952, 0.1524, 0.0214], ["Al", 0.8371, 0.418, 0.8882], ["O", 0.4123, 0.5805, 0.0751], ["O", 0.8432, 0.8619, 0.3041], ["Lu", 0.7042, 0.8718, 0.7041], ["O", 0.9619, 0.2517, 0.6561], ["O", 0.5266, 0.5957, 0.3921]]}, "run_times": ["r²SCAN and HSE06 on the channel's crystal in our DFT code (8 atoms): 40 s on 16 vCPUs (AMD EPYC).", "melt, quench and vibrations of the glass with PET-MAD, 6 runs (110 atoms): 2,992 to 3,443 s each on 4 vCPUs (AMD EPYC).", "r²SCAN relaxation of the glass in our DFT code, 6 runs (110 atoms): 153 to 963 s each on 16 vCPUs (AMD EPYC, Intel Xeon).", "levels of the glass in our DFT code, once with HSE06 and twice with dielectric-dependent PBE0, 6 runs (110 atoms): 305 to 1,086 s each on 16 vCPUs (AMD EPYC, Intel Xeon).", "melt and quench of the insulator on the channel with PET-MAD, 10 runs (234 atoms): 744 to 1,373 s each on 16 vCPUs (AMD EPYC, Intel Xeon).", "r²SCAN relaxation of the stack in our DFT code, 10 runs (234 atoms): 183 to 507 s each on 16 vCPUs (AMD EPYC, Intel Xeon)."]}